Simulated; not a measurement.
{"formula": "ZrTiRh", "space_group": "P4/nmm", "property": "electric field gradients and quadrupole couplings", "method": {"name": "r²SCAN", "program": "dft", "known_error": "In our tests on 74 crystals, 83 quadrupole couplings of various elements lay typically 10% from the measured ones, and within 25% four times in five, though small ones can be far off."}, "notes": ["The gradients are for atoms at rest. Vzz is the tensor's principal value of largest size. A coupling is the size of eQVzz/h, for the isotope's tabulated quadrupole moment Q (Stone, IAEA, INDC(NDS)-0833, 2021)."], "caution": "Some of these results are doubtful; see the notes after them.", "values": {"sites": {"Zr": {"Vzz_1e21_V_per_m2": 0.69, "asymmetry": 0.0, "isotope": "91Zr", "quadrupole_coupling_size_MHz": 2.95, "highest_NQR_line_MHz": 0.885}, "Ti": {"Vzz_1e21_V_per_m2": 0.75, "asymmetry": 0.0, "Vzz_axis": "along c", "isotope": "49Ti", "quadrupole_coupling_size_MHz": 4.49, "highest_NQR_line_MHz": 0.962}, "Rh": {"Vzz_1e21_V_per_m2": -0.83, "asymmetry": 0.0}}}, "structure": {"origin_choice": 2, "cell": {"a": 3.154, "c": 10.402}, "sites": [["Zr", "2c", 0.25, 0.25, 0.1039], ["Ti", "2c", 0.25, 0.25, 0.4181], ["Rh", "2c", 0.25, 0.25, 0.7245]], "relaxed_in": "r²SCAN", "starting_structure": "a calculated one from the Open Quantum Materials Database"}, "ground_state": {"method": "r²SCAN", "program": "dft", "energy_above_hull_meV_per_atom": 75, "magnetic_order": "none"}, "notes_on_the_results": {"notes": ["At Zr and Rh, a coarser mesh of k-points may change the gradient by up to a quarter, or by 0.04 × 10²¹ V/m² where it is small.", "The remaining notes are on the crystal's structure and ground state.", "The crystal lies 75 meV per atom above another structure of this formula, one from Alexandria in space group Imma."]}, "run_times": {"this_property": ["r²SCAN single point with electric field gradients (6 atoms, 3,888 k-points): 10 s on 16 vCPUs (AMD EPYC).", "r²SCAN single point with electric field gradients (6 atoms, 1,734 k-points): 10 s on 4 vCPUs (AMD EPYC).", "Together these used 3.3 vCPU-minutes."]}}